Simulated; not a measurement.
{"formula": "ZnNi2AsO6", "space_group": "P1", "property": "electronic permittivity and Born charges", "method": {"name": "HSE06 perturbation theory, with the ions held, on the structure from r²SCAN+U (U = 2.4 eV on Ni), in its magnetic order", "program": "dft", "known_error": "In our tests of HSE06 on 15 magnetic insulators, beside four in which it gave no value or didn't finish, the electronic permittivity was typically 6% from the measured one, and no crystal's mean error was much over 10%, except in two compounds of Eu, whose values were 20 and 51% too high."}, "notes": ["The indices and the reflectance, at normal incidence, hold well below the gap and above the vibrations, and the polarisability is by Clausius and Mossotti's relation. A single permittivity is a mean over directions, and the single index and the reflectance follow from the mean electronic permittivity. The principal indices are listed lowest first, and the birefringence is their spread.", "Tensors have x along a and y in the plane of a and b, and a Born tensor is that of the atom at its site's listed position, with a row for each direction of the field. An element's sites are numbered in the structure's order.", "The structure's stability wasn't tested in HSE06.", "The remaining notes are on the crystal's structure and ground state.", "In our tests on oxides of divalent Mn or Ni, the gap in r²SCAN with a U was mostly too narrow, by up to 1.8 eV.", "r²SCAN+U can choose the wrong magnetic order, or give one to a crystal that really has none."], "caution": "Some of these results are doubtful; see the notes after them.", "values": {"electronic_permittivity": 5.31, "refractive_index": 2.3, "principal_refractive_indices": [2.131, 2.315, 2.455], "birefringence": 0.324, "reflectance_below_the_gap": 0.156, "electronic_polarisability_Å3_per_formula_unit": 13.6, "electronic_permittivity_tensor": [[5.9, -0.32, -0.14], [-0.32, 5.21, -0.36], [-0.14, -0.36, 4.82]], "born_charges_e": [{"site": "Zn", "mean": 2.51, "tensor": [[2.38, -0.12, -0.06], [-0.02, 2.38, -0.16], [-0.01, -0.04, 2.76]]}, {"site": "Ni1", "mean": 2.51, "tensor": [[2.96, -0.21, 0.04], [0.07, 2.79, 0.02], [-0.14, -0.01, 1.76]]}, {"site": "Ni2", "mean": 2.22, "tensor": [[2.11, 0.17, -0.09], [-0.2, 1.91, -0.09], [-0.02, 0.02, 2.65]]}, {"site": "As", "mean": 4.68, "tensor": [[5.23, 0, 0.14], [0.27, 5.32, 0.6], [-0.07, -0.04, 3.5]]}, {"site": "O1", "mean": -2.0, "tensor": [[-1.51, 0.14, -0.44], [0.03, -2.82, 0.04], [-0.59, -0.1, -1.67]]}, {"site": "O2", "mean": -1.86, "tensor": [[-2.26, 0.48, -0.29], [0.11, -1.7, 0.29], [-0.1, 0.55, -1.64]]}, {"site": "O3", "mean": -1.86, "tensor": [[-2.13, 0.25, 0.08], [0.31, -1.75, 0.12], [0.2, 0.37, -1.71]]}, {"site": "O4", "mean": -2.06, "tensor": [[-1.94, 0.05, -0.27], [0.13, -2.28, -0.26], [-0.38, -0.07, -1.95]]}, {"site": "O5", "mean": -2.03, "tensor": [[-2.21, -0.22, 0.35], [-0.25, -1.97, -0.26], [0.63, -0.28, -1.91]]}, {"site": "O6", "mean": -2.1, "tensor": [[-2.63, -0.53, 0.54], [-0.45, -1.88, -0.29], [0.48, -0.4, -1.79]]}]}, "structure": {"cell": {"a": 4.888, "b": 4.946, "c": 5.302, "alpha": 116.77, "beta": 90.06, "gamma": 118.56}, "sites": [["Zn", "1a", 0, 0, 0], ["Ni", "1a", 0.213, 0.4283, 0.6292], ["Ni", "1a", 0.7256, 0.4585, 0.1721], ["As", "1a", 0.5263, 0.0507, 0.5714], ["O", "1a", 0.1585, 0.6006, 0.3846], ["O", "1a", 0.3258, 0.2523, 0.8356], ["O", "1a", 0.422, 0.2279, 0.3734], ["O", "1a", 0.6029, 0.9461, 0.845], ["O", "1a", 0.7815, 0.9437, 0.3626], ["O", "1a", 0.9125, 0.5119, 0.8295]], "relaxed_in": "r²SCAN+U (U = 2.4 eV on Ni)", "starting_structure": "a calculated one from the Alexandria database"}, "ground_state": {"method": "r²SCAN+U", "program": "dft", "energy_above_hull_meV_per_atom": 43, "magnetic_order": "antiferromagnetic"}, "notes_on_the_results": {"notes": ["Where the gap without exact exchange is narrow or closed, as it is here, HSE06's electronic permittivity can be far off."]}, "run_times": {"this_property": ["HSE06 single point (20 atoms, 48 k-points, spin-polarised): 17 min on 16 vCPUs (Intel Xeon).", "HSE06 DFPT permittivity and Born charges with their ground state (20 atoms, 48 k-points, further k-points of its own for the field's response, spin-polarised): 13 min on 32 vCPUs (Intel Xeon).", "Together these used 12 vCPU-hours."]}}